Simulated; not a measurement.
{"formula": "CaGaO(BO3)", "space_group": "Ccc2", "property": "dielectric response", "method": {"name": "r²SCAN perturbation theory, at 0 K", "program": "dft", "known_error": "In our tests against measurements, in r²SCAN, electronic permittivities of main-group and closed-shell compounds were typically 4% too high (65 crystals), and static ones under 20 were 4% off (85, mostly measured at room temperature)."}, "notes": ["The indices and the reflectance, at normal incidence, hold well below the gap and above the vibrations, and the polarisability is by Clausius and Mossotti's relation. A single permittivity is a mean over directions, and the single index and the reflectance follow from the mean electronic permittivity. The principal indices are listed lowest first, and the birefringence is their spread.", "Tensors have x along a and y in the plane of a and b, and a Born tensor is that of the atom at its site's listed position, with a row for each direction of the field. An element's sites are numbered in the structure's order.", "The listed frequencies are harmonic, at Γ and transverse, with each degenerate set given once. Stability away from Γ wasn't calculated.", "The static permittivity is for a cell that keeps its shape, so it leaves out any part from a piezoelectric strain.", "The remaining notes are on the crystal's structure and ground state.", "The gap in r²SCAN is typically 20 to 30% too narrow, by our tests."], "values": {"static_permittivity": 6.72, "electronic_permittivity": 2.71, "ionic_permittivity": 4.01, "refractive_index": 1.65, "principal_refractive_indices": [1.617, 1.644, 1.678], "birefringence": 0.061, "reflectance_below_the_gap": 0.06, "electronic_polarisability_Å3_per_formula_unit": 8.15, "static_permittivity_tensor": [[6.44, 0, 0], [0, 5.71, 0], [0, 0, 8.02]], "electronic_permittivity_tensor": [[2.7, 0, 0], [0, 2.62, 0], [0, 0, 2.82]], "born_charges_e": [{"site": "Ca", "mean": 2.41, "tensor": [[2.28, 0.02, -0.08], [0.03, 2.65, -0.01], [-0.08, 0.02, 2.31]]}, {"site": "Ga", "mean": 2.61, "tensor": [[2.68, -0.01, 0.2], [0.01, 2.18, 0.02], [0.21, -0.01, 2.96]]}, {"site": "B", "mean": 2.04, "tensor": [[2.03, 1.0, -0.02], [1.06, 1.39, 0.24], [-0.1, 0.23, 2.69]]}, {"site": "O1", "mean": -1.77, "tensor": [[-1.32, 0.23, -0.02], [0.25, -1.78, -0.03], [-0.09, -0.03, -2.2]]}, {"site": "O2", "mean": -1.87, "tensor": [[-2.12, -0.59, 0.04], [-0.57, -1.99, 0], [0.02, 0.02, -1.51]]}, {"site": "O3", "mean": -1.71, "tensor": [[-1.9, -0.68, 0.43], [-0.66, -1.21, 0.23], [0.42, 0.23, -2.02]]}, {"site": "O4", "mean": -1.71, "tensor": [[-1.64, -0.59, -0.32], [-0.47, -1.25, -0.35], [-0.21, -0.33, -2.23]]}], "infrared_active_frequencies_cm-1": [72, 95, 106, 122, 127, 127, 137, 142, 145, 158, 176, 179, 192, 198, 208, 210, 225, 226, 230, 246, 246, 248, 258, 260, 263, 276, 302, 316, 329, 343, 346, 357, 359, 428, 438, 464, 596, 602, 631, 639, 655, 676, 677, 702, 703, 706, 710, 710, 722, 748, 967, 971, 973, 1234, 1236, 1268, 1296, 1317, 1364], "permittivity_that_each_adds": [0.0, 0.2, 0.08, 0.0, 0.0, 0.0, 0.17, 0.0, 0.0, 0.0, 0.04, 0.06, 0.14, 0.14, 0.02, 0.17, 0.37, 0.17, 0.14, 0.0, 0.02, 0.47, 0.05, 0.2, 0.03, 0.24, 0.01, 0.0, 0.03, 0.24, 0.01, 0.01, 0.03, 0.24, 0.08, 0.0, 0.0, 0.02, 0.11, 0.02, 0.01, 0.0, 0.15, 0.0, 0.01, 0.0, 0.01, 0.02, 0.0, 0.0, 0.01, 0.0, 0.0, 0.0, 0.13, 0.02, 0.07, 0.05, 0.0], "other_optical_frequencies_cm-1": [76, 97, 129, 166, 185, 221, 232, 260, 282, 316, 337, 376, 451, 618, 645, 650, 706, 712, 749, 969, 1279, 1320], "highest_polar_longitudinal_frequency_cm-1": 1369}, "structure": {"cell": {"a": 8.302, "b": 15.485, "c": 5.846}, "sites": [["Ca", "8d", 0.1421, 0.0909, 0], ["Ga", "8d", 0.0178, 0.2941, 0.2731], ["B", "8d", 0.24, 0.3917, 0.5401], ["O", "8d", 0.0368, 0.2288, 0.0182], ["O", "8d", 0.129, 0.0569, 0.5735], ["O", "8d", 0.1528, 0.3701, 0.7333], ["O", "8d", 0.1971, 0.3641, 0.3229]], "relaxed_in": "r²SCAN", "starting_structure": "a measured one from the Crystallography Open Database"}, "ground_state": {"method": "r²SCAN", "program": "dft", "energy_above_hull_meV_per_atom": 10, "magnetic_order": "none"}, "notes_on_the_results": {"notes": ["Of the 4.01 that the ions add to the mean permittivity, 0.47 comes from the vibration at 248 cm⁻¹ (kinetic energy 47% O, 32% Ca and 18% Ga) and 0.37 from that at 225 cm⁻¹ (49% O and 41% Ca). The lowest vibration that adds 0.1 or more is at 95 cm⁻¹ (52% O and 42% Ga), and adds 0.20. The polar vibrations' mean frequency, weighted by what each adds and taken over inverse squares, is 214 cm⁻¹.", "The lowest optical vibration's kinetic energy is 57% Ga, 29% O and 10% Ca, and the highest one's 71% B and 29% O."]}, "run_times": {"this_property": ["r²SCAN DFPT Γ-point phonons, permittivity and Born charges with their ground state (28 atoms, 24 k-points, further k-points of its own for the field's response): 82 s on 16 vCPUs (AMD EPYC)."]}}